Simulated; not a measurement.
{"formula": "CaF2", "space_group": "Fm-3m", "property": "Seebeck coefficient against doping and temperature", "of": {"carriers": "electrons"}, "method": {"name": "Boltzmann equation at a constant relaxation time, on HSE06's bands with spin–orbit coupling, as our own script fitted them to its levels and r²SCAN's", "program": "The DFT code and BoltzTraP2 26.3.1", "known_error": "In our only tests with gaps over 1 eV in r²SCAN, on three oxides and TiCoSb, whose gaps reach 2.2 eV, it fell short of all 14 measured coefficients, typically by a third."}, "notes": ["BoltzTraP2 interpolated the bands from 165 k-points that symmetry leaves distinct, and misses further points near the edges by about 1 meV.", "Each mass is that of one parabolic band with as many electrons and the same conductivity or Seebeck coefficient.", "While one sign of carrier conducts, the coefficient depends on how the relaxation time changes with energy, and not on its length. The second set of values has scattering in proportion to the density of states, which in doped crystals missed measurements by more, nearly always falling short, and sometimes had the wrong sign.", "The highest power factor is sought among the dopings of 10¹⁷ to 10²¹ per cm³ that give the coefficient the carriers' own sign, and leave the Fermi level within 0.5 eV of the gap.", "Doping only moves the Fermi level in the static crystal's bands, which is crude at 10²¹ per cm³. Phonon drag and polarons are left out, and whether the crystal can be so doped or so heated isn't calculated.", "The remaining notes are on the crystal's structure and ground state.", "The gap of a halide in r²SCAN is typically 25 to 35% too narrow, by our tests."], "caution": "Some of these results are doubtful; see the notes after them.", "structure": {"cell": {"a": 5.439}, "sites": [["Ca", "4a", 0, 0, 0], ["F", "8c", 0.25, 0.25, 0.25]], "relaxed_in": "r²SCAN", "starting_structure": "a measured one from the Crystallography Open Database"}, "values": {"net_doping_per_cm3": [1e+18, 1e+19, 1e+20, 1e+21], "seebeck_coefficient_microvolt_per_K": {"300 K": [-417, -226, -75, null], "600 K": [-508, -312, -134, null], "900 K": [-560, -363, -177, null]}, "seebeck_coefficient_with_scattering_by_density_of_states_microvolt_per_K": {"300 K": [-368, -182, -51, null], "600 K": [-460, -266, -98, null], "900 K": [-512, -316, -135, null]}, "conductivity_over_relaxation_time_1e18_per_ohm_m_s": {"300 K": [0.05, 0.5, 4.9, null], "600 K": [0.049, 0.49, 4.8, null], "900 K": [0.048, 0.48, 4.8, null]}, "fermi_level_above_the_conduction_band_bottom_eV": {"300 K": [-0.06, 0.01, 0.13, null], "600 K": [-0.17, -0.05, 0.12, null], "900 K": [-0.31, -0.13, 0.09, null]}, "conductivity_mass_in_electron_masses": {"300 K": [0.56, 0.56, 0.58, null], "600 K": [0.57, 0.57, 0.58, null], "900 K": [0.58, 0.58, 0.59, null]}, "seebeck_mass_in_electron_masses": {"300 K": [0.55, 0.55, 0.56, null], "600 K": [0.56, 0.56, 0.56, null], "900 K": [0.56, 0.56, 0.56, null]}, "highest_power_factor_over_relaxation_time_1e10_W_per_m_K2_s": {"300 K": 3.1, "600 K": 8.7, "900 K": 16}, "doping_at_that_power_factor_per_cm3": {"300 K": 4e+19, "600 K": 1e+20, "900 K": 2e+20}, "seebeck_coefficient_at_that_power_factor_microvolt_per_K": {"300 K": -131, "600 K": -131, "900 K": -134}, "gap_of_these_bands_eV": 9.45}, "ground_state": {"method": "r²SCAN", "program": "dft", "energy_above_hull_meV_per_atom": 0, "magnetic_order": "none"}, "notes_on_the_results": {"notes": ["The bands are r²SCAN's, corrected by a fit to HSE06's own levels at 58 k-points. Near the edges the fit misses a point that is left out of it by about 1 meV, on average.", "The bands have a gap of 9.45 eV, against a gap of 8.03 eV in r²SCAN with spin–orbit coupling.", "Within 0.3 eV of their bottom, the conduction bands have minima at Γ (one valley).", "A null Seebeck coefficient at one doping is where the Fermi level would lie over 0.5 eV beyond the gap, which wasn't calculated.", "The remaining notes are on the crystal's structure and ground state.", "Only estimates put some other structures of this formula higher, so one may still be lower. They rest partly on a stored DFT result in the DFT code's r²SCAN+rVV10, shifted by a fit to the scale of the DFT code's r²SCAN, and partly on a structure that a learned potential relaxed, and DFT didn't."]}, "run_times": {"this_property": ["r²SCAN+SOC single point with band energies, 5 runs (3 atoms, 6×6×6 k-mesh): from 2 s (bands at 8 k-points) to 7 s (bands at 4 k-points) on 4 vCPUs (Intel Xeon), summing to 22 s.", "Gaussian-process model of a hybrid's correction to the bands, 3 runs: 1 to 2 s each on 4 vCPUs (AMD EPYC), summing to 5 s.", "HSE06+SOC single point with band energies, 2 runs (3 atoms, 5×5×5 k-mesh, light settings): 29 s (bands at 20 k-points) and 2.8 min (bands at 28 k-points) on 16 vCPUs (Intel Xeon).", "BoltzTraP2, band interpolation and Boltzmann transport (3 atoms, 5 bands, 165 irreducible k-points): 13 s on 4 vCPUs (AMD EPYC).", "BoltzTraP2, band interpolation and search for valleys (3 atoms, 5 bands, 165 irreducible k-points): 7 s on 4 vCPUs (AMD EPYC).", "Together these used 56 vCPU-minutes."]}}